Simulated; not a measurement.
{"formula": "SrCu2O2", "space_group": "I4_1/amd", "property": "relaxed structure and ground state", "method": {"name": "r²SCANh", "program": "dft", "in_general": "The crystal is relaxed with density functional theory in a plane-wave PAW code, using r²SCANh, a hybrid of r²SCAN with a tenth of exact exchange, with spin. DFT starts from a learned potential's guess (PET-MAD or PET-OMat) where that lies near the starting structure, and from the starting structure too where the guess goes far. A few collinear magnetic orders are tried wherever a moment survives, and the relaxation keeps the starting symmetry unless such an order lowers it. All this is at 0 K, for perfectly ordered crystals, without zero-point energy, spin–orbit coupling, a Hubbard U or long-range dispersion forces. Here r²SCAN relaxes each crystal first and searches its magnetic orders. r²SCANh then relaxes it again on a coarser k-mesh, and its energy is corrected to the usual mesh by the change that r²SCAN shows between the two. That leaves an error of about 2 meV per atom in an insulator, and up to 20 in a metal. Where both functionals give a crystal no moments and a gap of over 0.15 eV, and r²SCAN shows that the coarser mesh displaces its structure, that is corrected in the same way."}, "structure": {"origin_choice": 2, "cell": {"a": 5.45, "c": 9.796}, "sites": [["Sr", "4a", 0, 0.75, 0.125], ["Cu", "8d", 0, 0, 0.5], ["O", "8e", 0, 0.25, 0.1251]], "relaxed_in": "r²SCANh", "starting_structure": "a calculated one from the Materials Project", "before_relaxation": {"space_group": "I4_1/amd", "origin_choice": 2, "cell": {"a": 5.451, "c": 9.829}, "sites": [["Sr", "4a", 0, 0.75, 0.125], ["Cu", "8d", 0, 0, 0.5], ["O", "8e", 0, 0.25, 0.1248]]}}, "values": {"volume_Å3_per_atom": 14.55, "density_g_per_cm3": 5.63, "formation_energy_eV_per_atom": -1.548, "band_gap_eV": 2.91, "least_direct_gap_eV": 2.91, "magnetic_order": "none"}, "notes_on_the_results": {"notes": ["Relaxed SrCu₂O₂: space group I4_1/amd, 10 atoms in the primitive cell, 14.55 Å³ per atom, 5.63 g/cm³", "Neighbours: Sr has 6 O (2 at 2.45 and 4 at 2.73 Å) [SrO₆ octahedron, uneven bonds]. Cu has 2 O at 1.83 Å (180° apart) and 2 Cu at 2.73 Å. O has 2 Cu at 1.83 Å (96° apart) and 3 Sr (1 at 2.45 and 2 at 2.73 Å). The shortest Sr–Cu distance is 3.28 Å and Sr–Sr 3.66 Å.", "Formation energy: −1.548 eV per atom, from fcc Sr (space group Fm-3m, ferromagnetic in the lowest state that our search found in r²SCANh, unlike the real metal; the moments lower it by about 15 meV per atom), fcc Cu (space group Fm-3m) and O₂ molecules.", "Magnetism: no moments.", "r²SCAN had relaxed the crystal to 14.60 Å³ per atom.", "Band gap (r²SCANh): 2.91 eV, direct, at Γ. On this structure r²SCAN's gap is 2.11 eV, and direct."]}, "run_times": {"this_calculation": ["r²SCAN single point, 4 runs (10 atoms): from 3 s (32 k-points) to 15 s (245 k-points) on 4 vCPUs, summing to 34 s.", "r²SCAN relaxation (10 atoms, 75 k-points, 4 steps): 12 s on 4 vCPUs (Intel Xeon 6975P-C).", "r²SCANh relaxation (10 atoms, 32 k-points, 4 steps): 15 s on 16 vCPUs (AMD EPYC).", "r²SCAN single point with band energies, 2 runs (10 atoms, 75 k-points): 6 s (bands at 3 k-points) and 8 s (bands at 61 k-points) on 4 vCPUs.", "r²SCANh single point (10 atoms, 75 k-points): 6 s on 16 vCPUs (AMD EPYC 9R45).", "Together these used 9.6 vCPU-minutes."]}}